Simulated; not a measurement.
{"series": "Capture at the (-2/-3) level of Sc_Hf in Hf₀.₅Zr₀.₅O₂ in hafnia's polar orthorhombic form, with Hf and Zr in alternate (001) planes, alone and with a neighbouring defect", "what_changes": "the neighbour", "about": "These values are gathered from the members' own records, and the series may have further members that aren't given here. A pair of members is compared in the methods that have both. The methods disagree on it if two put it in opposite orders, each by more than any stated margin, and it's otherwise too close to tell if one is within that margin. Signs are counted likewise. A percentage is null where the mean size is within the margin. Agreement between methods doesn't show that they're right.", "quantities": [{"quantity": "the level above the valence band, in eV", "methods_and_checks": ["DFT, in supercells of 120 to 224 sites, with the screened hybrid HSE06, r²SCAN with 1/ε∞ of exact exchange (DD-r²SCAN), the middle-range hybrid HISS and plain r²SCAN. Each has its own band edges and its own curves, along the line between the two charges' minima. A small v is a vacancy. HSE06's levels passed their lab check, missing 55 measured ones, mostly in Si, Ge and GaN, by 0.13 eV on average (10% of the gap), while HISS's and r²SCAN's failed it. HSE06's differences within a host missed by 0.14 eV, nearly their own mean size, its only three in oxides were about 0.4 eV too shallow, and no gate oxide or silicon nitride was checked."], "members": [{"member": "C_O–Sc_Hf", "note": "Its own record has further notes.", "HSE06": 3.32, "DD-r²SCAN": 3.79, "HISS": 4.08, "r²SCAN": 2.6}, {"member": "Mg_Hf–Sc_Hf", "note": "-2 is never the stable charge. Its own record has further notes.", "HSE06": 1.39, "DD-r²SCAN": 1.83, "HISS": 2.0, "r²SCAN": 0.7}, {"member": "Sc_Hf–Si_Hf", "note": "Its own record has further notes. It's outside the gap in r²SCAN.", "HSE06": 5.16, "DD-r²SCAN": 5.73, "HISS": 6.0, "r²SCAN": 4.49}, {"member": "Sc_Hf–Ti_Hf", "note": "Its own record has further notes.", "HSE06": 5.24, "DD-r²SCAN": 5.53, "HISS": 5.81, "r²SCAN": 4.35}, {"member": "Ga_Hf–Sc_Hf", "note": "-3 is never the stable charge. Its own record has further notes. It's outside the gap in r²SCAN.", "HSE06": 5.56, "DD-r²SCAN": 5.99, "HISS": 6.28, "r²SCAN": 4.73}, {"member": "Sc_Hf–Sr_Hf", "note": "-2 is never the stable charge. Its own record has further notes.", "HSE06": 1.41, "DD-r²SCAN": 1.79, "HISS": 1.9, "r²SCAN": 0.74}, {"member": "Sc_Hf–W_Hf", "note": "-3 is never the stable charge. Its own record has further notes.", "HSE06": 5.16, "DD-r²SCAN": 5.61, "HISS": 6.03, "r²SCAN": 4.24}], "agreement": {"margin": 0.03, "all methods": {"on_each_member's_sign": {"agree": 7, "disagree": 0}, "on_each_pair's_order": {"agree": 17, "disagree": 3, "too_close_to_tell": 1}}, "DD-r²SCAN against HSE06": {"on_each_member's_sign": {"agree": 7, "disagree": 0}, "on_each_pair's_order": {"agree": 17, "disagree": 2, "too_close_to_tell": 2}, "mean_difference": 0.433, "mean_absolute_difference_as_percent_of_the_mean_size": 11.1, "mean_absolute_difference_in_changes_between_members_as_percent_of_their_mean_size": 4.7}, "HISS against HSE06": {"on_each_member's_sign": {"agree": 7, "disagree": 0}, "on_each_pair's_order": {"agree": 17, "disagree": 2, "too_close_to_tell": 2}, "mean_difference": 0.694, "mean_absolute_difference_as_percent_of_the_mean_size": 17.8, "mean_absolute_difference_in_changes_between_members_as_percent_of_their_mean_size": 8.3}, "r²SCAN against HSE06": {"on_each_member's_sign": {"agree": 7, "disagree": 0}, "on_each_pair's_order": {"agree": 18, "disagree": 1, "too_close_to_tell": 2}, "mean_difference": -0.77, "mean_absolute_difference_as_percent_of_the_mean_size": 19.8, "mean_absolute_difference_in_changes_between_members_as_percent_of_their_mean_size": 6.0}}}, {"quantity": "the mean of the two charges' relaxation energies, in eV", "methods_and_checks": ["DFT, in supercells of 120 to 224 sites, with the screened hybrid HSE06, r²SCAN with 1/ε∞ of exact exchange (DD-r²SCAN), the middle-range hybrid HISS and plain r²SCAN. Each has its own band edges and its own curves, along the line between the two charges' minima. A small v is a vacancy. These missed their lab check: 20 in HSE06, mostly in GaN, were too large by 0.17 eV on average (53% of their mean), as an offset and not a factor, though changes within a host were good to 28%."], "members": [{"member": "C_O–Sc_Hf", "note": "Its own record has further notes.", "HSE06": 0.99, "DD-r²SCAN": 1.01, "HISS": 1.06, "r²SCAN": 0.92}, {"member": "Mg_Hf–Sc_Hf", "note": "-2 is never the stable charge. Its own record has further notes. r²SCAN's rests on an extended curve.", "DD-r²SCAN": 1.44, "HISS": 1.59}, {"member": "Sc_Hf–Si_Hf", "note": "Its own record has further notes.", "HSE06": 1.18, "DD-r²SCAN": 1.24, "r²SCAN": 0.99}, {"member": "Sc_Hf–Ti_Hf", "note": "Its own record has further notes. r²SCAN's rests on an extended curve.", "HSE06": 0.89, "DD-r²SCAN": 0.95, "HISS": 1.07, "r²SCAN": 0.66}, {"member": "Ga_Hf–Sc_Hf", "note": "-3 is never the stable charge. Its own record has further notes. HSE06's, DD-r²SCAN's, HISS's and r²SCAN's rest on an extended curve.", "HSE06": 1.26, "DD-r²SCAN": 1.41, "r²SCAN": 1.07}, {"member": "Sc_Hf–Sr_Hf", "note": "-2 is never the stable charge. Its own record has further notes. r²SCAN's rests on an extended curve.", "HSE06": 1.49, "DD-r²SCAN": 1.55, "HISS": 1.67, "r²SCAN": 1.17}, {"member": "Sc_Hf–W_Hf", "note": "-3 is never the stable charge. Its own record has further notes. HSE06's, DD-r²SCAN's, HISS's and r²SCAN's rest on an extended curve.", "DD-r²SCAN": 1.15, "HISS": 1.18, "r²SCAN": 1.0}]}, {"quantity": "the classical barrier to capturing an electron, in eV, where the level is in the gap and the curves give one under 2.5", "methods_and_checks": ["DFT, in supercells of 120 to 224 sites, with the screened hybrid HSE06, r²SCAN with 1/ε∞ of exact exchange (DD-r²SCAN), the middle-range hybrid HISS and plain r²SCAN. Each has its own band edges and its own curves, along the line between the two charges' minima. A small v is a vacancy. These missed their lab check: half of 16 in HSE06 were 0.12 to 2.3 eV where the measured activation energy is under 0.09, so a high one doesn't show that the real capture is slow."], "members": [{"member": "C_O–Sc_Hf", "note": "Its own record has further notes."}, {"member": "Mg_Hf–Sc_Hf", "note": "-2 is never the stable charge. Its own record has further notes."}, {"member": "Sc_Hf–Si_Hf", "note": "Its own record has further notes.", "DD-r²SCAN": 0.07}, {"member": "Sc_Hf–Ti_Hf", "note": "Its own record has further notes.", "HSE06": 0.07, "DD-r²SCAN": 0.0, "HISS": 0.03}, {"member": "Ga_Hf–Sc_Hf", "note": "-3 is never the stable charge. Its own record has further notes. HSE06's, DD-r²SCAN's and HISS's rest on an extended curve."}, {"member": "Sc_Hf–Sr_Hf", "note": "-2 is never the stable charge. Its own record has further notes."}, {"member": "Sc_Hf–W_Hf", "note": "-3 is never the stable charge. Its own record has further notes. DD-r²SCAN's rests on an extended curve.", "HSE06": 0.09, "DD-r²SCAN": 0.03}]}, {"quantity": "the classical barrier to capturing a hole, in eV, where the level is in the gap and the curves give one under 2.5", "methods_and_checks": ["DFT, in supercells of 120 to 224 sites, with the screened hybrid HSE06, r²SCAN with 1/ε∞ of exact exchange (DD-r²SCAN), the middle-range hybrid HISS and plain r²SCAN. Each has its own band edges and its own curves, along the line between the two charges' minima. A small v is a vacancy. These missed their lab check: half of 16 in HSE06 were 0.12 to 2.3 eV where the measured activation energy is under 0.09, so a high one doesn't show that the real capture is slow."], "members": [{"member": "C_O–Sc_Hf", "note": "Its own record has further notes. HSE06's, DD-r²SCAN's, HISS's and r²SCAN's rest on an extended curve."}, {"member": "Mg_Hf–Sc_Hf", "note": "-2 is never the stable charge. Its own record has further notes. HSE06's, DD-r²SCAN's, HISS's and r²SCAN's rest on an extended curve.", "HSE06": 0.0, "DD-r²SCAN": 0.04, "HISS": 0.04, "r²SCAN": 0.02}, {"member": "Sc_Hf–Si_Hf", "note": "Its own record has further notes. HSE06's is over 2.5."}, {"member": "Sc_Hf–Ti_Hf", "note": "Its own record has further notes. HSE06's is over 2.5."}, {"member": "Ga_Hf–Sc_Hf", "note": "-3 is never the stable charge. Its own record has further notes. HSE06's is over 2.5."}, {"member": "Sc_Hf–Sr_Hf", "note": "-2 is never the stable charge. Its own record has further notes. HSE06's, DD-r²SCAN's, HISS's and r²SCAN's rest on an extended curve.", "HSE06": 0.0, "DD-r²SCAN": 0.02, "HISS": 0.03, "r²SCAN": 0.01}, {"member": "Sc_Hf–W_Hf", "note": "-3 is never the stable charge. Its own record has further notes. HSE06's is over 2.5."}]}]}